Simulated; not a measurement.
{"formula": "Cu2Zn3Ga", "space_group": "C2/m", "property": "Bader charges", "method": {"name": "r²SCAN, with Bader's analysis of the density", "program": "our DFT code", "known_error": "In our tests on over 100 crystals, our DFT code's and VASP's mean charges of an element differed by 0.01 e in the median, and by about 0.3 e at most, in perchlorates, where our DFT code's match a calculation with all the electrons."}, "notes": ["Sites are numbered by element in the order of the structure's list, and are given only where an element's atoms differ by 0.05 e or more.", "A Bader charge is not an oxidation state: in a salt it's usually smaller, and in an alloy it also counts how the atoms share the space.", "Our own script averages the atoms' charges, and gives any maximum of the density on a bond between two like atoms of a non-metal or metalloid to those atoms.", "Electrons between the atoms, as in an electride, count as an atom's unless the density has a maximum there."], "structure": {"cell": {"a": 12.241, "b": 4.146, "c": 6.478, "beta": 96.1}, "sites": [["Cu", "4i", 0.045, 0, 0.1836], ["Cu", "4i", 0.2605, 0, 0.3202], ["Zn", "4i", 0.1045, 0, 0.5668], ["Zn", "4i", 0.1929, 0, 0.937], ["Zn", "4i", 0.4316, 0, 0.143], ["Ga", "4i", 0.3589, 0, 0.6848]], "relaxed_in": "r²SCAN", "starting_structure": "a calculated one from the Alexandria database"}, "values": {"mean_charges_e": {"Cu": -0.25, "Zn": 0.14, "Ga": 0.09}, "charges_of_unlike_sites_e": {"Zn1": 0.18, "Zn2": 0.07, "Zn3": 0.16}, "mean_basin_volumes_Å3": {"Cu": 13.1, "Zn": 13.4, "Ga": 15.1}}, "ground_state": {"method": "r²SCAN", "program": "our DFT code", "energy_above_hull_meV_per_atom": 45, "magnetic_order": "none"}, "run_times": {"this_property": ["Our DFT code, r²SCAN single point with Bader charges (12 atoms, 560 k-points): 27 s on 16 vCPUs (AMD EPYC)."]}}